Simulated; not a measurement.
{"formula": "Cr2Ni9Ir", "space_group": "P-1", "property": "relaxed structure and formation energy", "method": {"name": "r²SCAN", "program": "dft", "known_error": "On magnetic metals in our tests, it missed measured formation enthalpies by 0.08 eV per atom and volumes by 2% on average. Its competing phases and elements may have used any of our builds. Put on one zero, their energies agreed within 0.13 meV per atom in nine of ten, but about one magnetic run in fifty ended in another state."}, "notes": ["A learned potential took the relaxation's first steps, and DFT finished it. No distortion of lower symmetry was looked for, except any that an order of spins or orbitals brings, so the crystal may be unstable against one.", "The values with spin–orbit coupling rest on a further run, with no atom moved and the spins started along c. All the others leave it out.", "The hull is built from a list of measured and predicted phases of these elements, in the same method. Most of those were relaxed by a learned potential and then loosely by DFT, which in a few left the potential's cell as it was.", "In our tests the cohesive energies of 22 transition metals missed by 0.4 eV per atom on average, and a compound carries its elements' errors in proportion.", "The states at the Fermi level are averaged over about 0.1 eV.", "A label such as Ni1 counts that element's sites, in the structure's order.", "The formation energy is relative to antiferromagnetic bcc Cr, ferromagnetic fcc Ni and fcc Ir.", "Our list of phases has no other structure of this formula, so none was compared.", "r²SCAN puts the magnetic metals Cr, Fe and Co too low in energy beside many of their compounds, so one that has been made can seem unstable, most of all where that element is among its competing phases. In our tests, the formation energies of CoSb, Co₂P, Zr₂Co, HfCo₂, FeGe, FeSi and Cr₃Si lay about 0.1 to 0.2 eV per atom above measured ones, but those of Pt's alloys with Cr or Fe (CrPt₃, FePt, FePt₃ and Fe₃Pt) lay about as far below.", "r²SCAN can give a metal moments that are too large, or that the real one lacks, and can choose the wrong order."], "values": {"formation_energy_eV_per_atom": 0.021, "energy_above_hull_meV_per_atom": 63, "cohesive_energy_eV_per_atom": 4.64, "band_gap_eV": 0.0, "states_at_fermi_level_per_eV_per_atom": 1.17, "unenhanced_sommerfeld_coefficient_mJ_per_K2_per_mol_of_atoms": 2.77, "density_g_per_cm3": 10.16, "volume_Å3_per_atom": 11.23, "magnetic_order": "ferrimagnetic", "kind_of_order_is_decided_in_this_method": true, "net_moment_μB_per_formula_unit": 4.87, "formation_energy_with_spin_orbit_eV_per_atom": 0.019, "band_gap_with_spin_orbit_eV": 0.0, "states_at_fermi_level_with_spin_orbit_per_eV_per_atom": 1.19, "dimensions_of_bonding": 3, "is_polar": false, "nearest_neighbours_Å": {"Ni–Ni": 2.46, "Cr–Ni": 2.47, "Ni–Ir": 2.51}, "neighbours": {"Cr": "10 Ni at 2.47 to 2.57 Å, 1 Ir at 2.53 Å and 1 Cr at 2.54 Å [cuboctahedron]", "Ni1": "8 Ni (2 at 2.46, 2 at 2.50 and 4 at 2.53 Å) and 4 Cr at 2.52 Å [cuboctahedron]", "Ni2": "9 Ni at 2.46 to 2.54 Å, 2 Ir at 2.51 and 2.53 Å and 1 Cr at 2.53 Å [cuboctahedron]", "Ni3": "3 Cr (1 at 2.47, 1 at 2.50 and 1 at 2.53 Å), 8 Ni at 2.48 to 2.55 Å and 1 Ir at 2.53 Å [cuboctahedron]", "Ni4 and Ni5": "9 Ni at 2.46 to 2.55 Å, 2 Cr at 2.48 to 2.57 Å and 1 Ir at 2.53 to 2.56 Å [cuboctahedron]", "Ir": "10 Ni (2 at 2.51, 6 at 2.53 and 2 at 2.56 Å) and 2 Cr at 2.53 Å [cuboctahedron]"}, "lowest_mixture_of_other_formulas": [{"formula": "Ni", "share_of_atoms": 0.75}, {"formula": "CrIr", "space_group": "Pmma", "share_of_atoms": 0.167, "formation_energy_eV_per_atom": -0.249, "structure_is_by_analogy": true}, {"formula": "Cr", "share_of_atoms": 0.083}], "energy_above_that_mixture_meV_per_atom": 63}, "structure": {"cell": {"a": 4.355, "b": 5.621, "c": 6.151, "alpha": 111.25, "beta": 90.02, "gamma": 104.98}, "sites": [["Cr", "2i", 0.4158, 0.7474, 0.9191], ["Ni", "1a", 0, 0, 0], ["Ni", "2i", 0.0821, 0.7524, 0.5851], ["Ni", "2i", 0.1649, 0.5032, 0.166], ["Ni", "2i", 0.2452, 0.2407, 0.7515], ["Ni", "2i", 0.3285, 0.9965, 0.3377], ["Ir", "1h", 0.5, 0.5, 0.5]], "relaxed_in": "r²SCAN", "before_relaxation": {"source": "a calculated one from the Alexandria database", "space_group": "P-1", "cell": {"a": 4.374, "b": 5.601, "c": 6.169, "alpha": 111.31, "beta": 90.42, "gamma": 105.21}, "sites": [["Cr", "2i", 0.4185, 0.7595, 0.9256], ["Ni", "1a", 0, 0, 0], ["Ni", "2i", 0.0867, 0.7533, 0.5879], ["Ni", "2i", 0.1637, 0.4974, 0.1615], ["Ni", "2i", 0.2559, 0.251, 0.7566], ["Ni", "2i", 0.3323, 0.9958, 0.3296], ["Ir", "1h", 0.5, 0.5, 0.5]]}}, "run_times": {"relaxation_and_ground_state": ["The learned potential PET-OMat, first guess at the structure, which DFT may not use (12 atoms): 9 s on 4 vCPUs (AMD EPYC).", "r²SCAN single point (12 atoms, 72 k-points, spin-polarised): 35 s on 4 vCPUs (Intel Xeon).", "r²SCAN single point, 16 runs: from 8 s (12 atoms, 240 k-points, light settings) to 2.6 min (24 atoms, 140 k-points, spin-polarised, light settings) on 16 vCPUs, summing to 12 min.", "r²SCAN relaxation, 4 runs (spin-polarised): from 57 s (12 atoms, 324 k-points, 7 steps) to 2.1 min (24 atoms, 160 k-points, 6 steps) on 16 vCPUs, summing to 6.2 min.", "r²SCAN single point, 9 runs (spin-polarised, light settings): from 77 s to 5.8 min (both of those: 24 atoms, 140 k-points) on 16 vCPUs, summing to 25 min.", "r²SCAN single point (24 atoms, 120 k-points, spin-polarised, light settings): 11 min on 32 vCPUs (Intel Xeon).", "r²SCAN single point with band energies, 3 runs (24 atoms, 336 k-points, spin-polarised): from 2.3 min (bands at 149 k-points) to 6.0 min (bands at 148 k-points) on 16 vCPUs, summing to 11 min.", "r²SCAN single point with density of states (24 atoms, 80 k-points, 640-point k-mesh for the density of states, spin-polarised): 2.6 min on 16 vCPUs (Intel Xeon).", "r²SCAN+SOC single point with density of states (24 atoms, 80 k-points, 640-point k-mesh for the density of states): 8.0 min on 16 vCPUs (Intel Xeon).", "Together these used 24 vCPU-hours."]}}